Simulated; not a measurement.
{"material": "P6₃/mmc Lu(10-10) on I4/mmm HfH₂(101)", "family": "joints between two conductors", "design": {"substrate": "HfH2", "film": "Lu", "fit": 1}, "method": "One abrupt interface between two stoichiometric slabs in vacuum, at 0 K, with the film strained to the substrate. Indices are on the axes of each space group's standard setting. Each crystal was relaxed beforehand in r²SCAN+rVV10 in VASP. The learned potential PET-MAD ranked its faces and endings, and with D3 chose the arrangement, and but for magnetic metals and some other magnets set the film's thinning and inner displacements and each slab's far face, which DFT holds as they are. r²SCAN+rVV10 in our DFT code (PAW, 480 eV, dipole correction) relaxed up to 6 Å on each side of the interface, and the same atoms of each slab alone, for up to three pairs of endings. The values are those of the pair with the highest work of separation less the cost of its two cuts, which is the potential's less what the bare slabs gain in DFT.", "check_against_measurements": {"summary": "The works were compared with published values for 30 pairs. The 6 pairs of solid elements, whose values rest on estimated surface energies, were 0.27 J/m² off (root mean square), but the 24 of a metal on a carbide, nitride or boride, mostly measured as liquid drops and then raised by 28% (the median by which the solid metals' calculated surface energies exceed their liquids' measured surface tensions), were 1.3 J/m² too high on average, and their differences hardly beat predicting none (1.15 against 1.26 J/m²). The work functions of 41 faces, nearly all of elements, were 0.31 eV off, and 0.11 eV too low on average. Works between other compounds, and the distance, are unchecked. About a fifth of the library was added after this comparison: most of its magnets, ordered alloys and semimetals, every crystal of over 24 atoms, and those with Pr, Nd or a noble gas.", "properties": {"work of separation": {"bar": "missed, with an error in a change of 1.18 J/m², against a bar of 0.45 and 1.44 for predicting no change", "least_change_taken_as_resolved": "1.45 J/m²"}, "contact potential": {"bar": "missed, with an error in a change of 0.41 eV, against a bar of 0.30 and 0.82 for predicting no change", "least_change_taken_as_resolved": "0.45 eV"}}}, "known_limit": "Where our DFT code holds a lanthanide's 4f shell in the core, it uses pslibrary's PAW files with an added f projector. That projector was set by agreement with VASP, so a repeat in VASP isn't wholly independent.", "warnings": ["The 4f electrons of Lu are held in the core, as for a trivalent atom, by pslibrary's PAW files with an added f projector that was set by agreement with VASP.", "Nothing tests how far the two crystals would react in time, or whether this interface could be grown. Other faces, endings or oxygen contents can give very different values."], "substrate": {"formula": "HfH2", "space_group": "I4/mmm", "lattice_lengths_A": [3.45, 3.45, 4.309], "face": "(101)", "cells_in_the_ending": 1, "outer_planes_before_relaxing": "H, Hf at 0.7 Å, H at 1.3 Å, H at 2.7 Å", "on_the_relaxed_bare_face": "each element's outermost atom lies at a depth of 0.0 Å for H and 0.9 Å for Hf", "bare_work_function_eV": 3.8}, "film": {"formula": "Lu", "space_group": "P6_3/mmc", "lattice_lengths_A": [3.5, 3.5, 5.46], "face": "(10-10)", "cells_in_the_ending": 1, "outer_planes_before_relaxing": "Lu, Lu at 1.0 Å", "note": "The lattice lengths are the unstrained crystal's, and the bare levels the strained film's.", "bare_work_function_eV": 3.66}, "fit": "2 cells of Lu(10-10) on 4 of HfH₂(101), with [1-213] along [11-1], in 38.1 Å² and 64 atoms; the film is strained by +1.1% and −1.4% in the plane and +0.3% along its normal", "values": {"work_of_separation_J_per_m2": 2.59, "shortest_distance_across_A": 2.08, "contact_potential_eV": -0.14}, "standard_errors": {}, "definitions": {"work_of_separation_J_per_m2": "The energy to part the interface into two relaxed slabs, with the film still strained.", "shortest_distance_across_A": "The shortest distance between an atom of the substrate and one of the film.", "contact_potential_eV": "The film's work function less the substrate's, on the bare faces that join."}, "search": ["the learned potential PET-MAD, with D3's dispersion, relaxed 32 placings, and has a work of separation of 2.67 J/m² for this one", "HfH₂ ends, before relaxing and in one cell of its face, in H, Hf at 0.7 Å, H at 1.3 Å, H at 2.7 Å", "Lu ends, before relaxing and in one cell of its face, in Lu, Lu at 1.0 Å"], "other_endings": [], "bonding": "shortest distance across 2.08 Å (Lu–H, the film's atom first); contacts within 1.17 times their covalent radii and 0.7 Å of both atoms' shortest: Lu–H 10.5 per nm² at 2.08–2.21 Å", "structure": {"cell_A": [[6.51, 0.0, 0.0], [-2.853, 5.851, 0.0], [0.0, 0.0, 34.56]], "symbols": "H Hf H H Hf H H Hf H H Hf H H Hf H H Hf H H Hf H H Hf H H Hf H H Hf H H Hf H H Hf H H Hf H H Hf H H Hf H H Hf H Lu Lu Lu Lu Lu Lu Lu Lu Lu Lu Lu Lu Lu Lu Lu Lu", "substrate_atoms": 48, "positions_from_the_learned_potential_A": [[0.99, 1.42, 6.78], [-0.61, 2.41, 7.59], [2.42, 0.51, 8.27], [-0.84, 2.56, 9.61], [2.21, 0.65, 10.34], [0.59, 1.66, 11.01], [2.04, 0.76, 12.36], [0.42, 1.77, 13.02], [-1.19, 2.78, 13.7], [0.27, 1.87, 15.06], [-2.78, 5.81, 15.78], [1.72, 0.96, 16.48], [-0.44, 4.34, 6.78], [-2.04, 5.34, 7.59], [1.0, 3.44, 8.27], [-2.27, 5.48, 9.61], [0.78, 3.57, 10.34], [-0.84, 4.59, 11.01], [0.62, 3.68, 12.36], [-1.01, 4.7, 13.02], [-2.62, 5.71, 13.72], [-1.17, 4.8, 15.05], [-1.37, 2.9, 15.75], [0.29, 3.89, 16.36], [4.24, 1.42, 6.78], [2.64, 2.41, 7.59], [5.68, 0.51, 8.27], [2.41, 2.56, 9.61], [5.47, 0.65, 10.34], [3.84, 1.66, 11.01], [5.3, 0.76, 12.36], [3.67, 1.78, 13.02], [2.06, 2.79, 13.72], [3.52, 1.88, 15.05], [0.45, 5.82, 15.75], [4.97, 0.97, 16.36], [2.82, 4.34, 6.78], [1.22, 5.34, 7.59], [4.25, 3.44, 8.27], [0.99, 5.48, 9.61], [4.04, 3.57, 10.34], [2.42, 4.59, 11.01], [3.87, 3.69, 12.36], [2.25, 4.7, 13.02], [0.63, 5.71, 13.7], [2.1, 4.8, 15.05], [1.9, 2.88, 15.78], [3.55, 3.89, 16.48], [-2.34, 5.53, 27.78], [-0.92, 2.6, 26.77], [3.25, 4.06, 24.91], [4.67, 1.14, 23.89], [-2.35, 5.54, 21.77], [-0.94, 2.62, 21.13], [3.51, 3.92, 18.7], [4.95, 0.99, 18.47], [2.34, 2.6, 27.78], [0.91, 5.53, 26.77], [1.42, 1.14, 24.91], [-0.01, 4.06, 23.89], [2.33, 2.61, 21.77], [0.9, 5.54, 21.13], [1.69, 0.99, 18.7], [0.26, 3.91, 18.47]], "relaxed_positions_A": [[0.99, 1.42, 6.78], [-0.61, 2.41, 7.59], [2.42, 0.51, 8.27], [-0.84, 2.56, 9.61], [2.21, 0.65, 10.34], [0.59, 1.66, 11.01], [2.01, 0.78, 12.37], [0.39, 1.79, 13.05], [-1.23, 2.8, 13.71], [0.28, 1.86, 15.08], [-2.74, 5.79, 15.86], [1.75, 0.94, 16.48], [-0.44, 4.34, 6.78], [-2.04, 5.34, 7.59], [1.0, 3.44, 8.27], [-2.27, 5.48, 9.61], [0.78, 3.57, 10.34], [-0.84, 4.59, 11.01], [0.59, 3.7, 12.37], [-1.05, 4.73, 13.04], [-2.66, 5.73, 13.74], [-1.16, 4.8, 15.06], [-1.35, 2.88, 15.76], [0.3, 3.88, 16.32], [4.24, 1.42, 6.78], [2.64, 2.41, 7.59], [5.68, 0.51, 8.27], [2.41, 2.56, 9.61], [5.47, 0.65, 10.34], [3.84, 1.66, 11.01], [5.27, 0.77, 12.37], [3.63, 1.8, 13.04], [2.02, 2.8, 13.74], [3.52, 1.87, 15.06], [0.47, 5.81, 15.76], [4.98, 0.96, 16.32], [2.82, 4.34, 6.78], [1.22, 5.34, 7.59], [4.25, 3.44, 8.27], [0.99, 5.48, 9.61], [4.04, 3.57, 10.34], [2.42, 4.59, 11.01], [3.84, 3.7, 12.37], [2.21, 4.72, 13.05], [0.6, 5.73, 13.71], [2.11, 4.78, 15.08], [1.94, 2.86, 15.86], [3.58, 3.87, 16.48], [-2.41, 5.58, 27.92], [-0.99, 2.65, 26.91], [3.18, 4.12, 25.04], [4.61, 1.19, 24.02], [-2.44, 5.6, 21.89], [-1.03, 2.68, 21.17], [3.43, 3.97, 18.69], [4.9, 1.02, 18.41], [2.27, 2.65, 27.92], [0.84, 5.58, 26.91], [1.35, 1.19, 25.04], [-0.08, 4.12, 24.02], [2.23, 2.67, 21.89], [0.82, 5.59, 21.17], [1.61, 1.04, 18.68], [0.21, 3.94, 18.41]], "largest_force_eV_per_A": 0.056}, "run_times": ["structure search with the learned potential PET-MAD and D3 (64 atoms): 131 s on 16 vCPUs (AMD EPYC).", "r²SCAN+rVV10 relaxation of a slab in our DFT code, 2 runs (16 to 64 atoms): 91 to 681 s each on 16 vCPUs (AMD EPYC, Intel Xeon).", "r²SCAN+rVV10 single point of a slab in our DFT code, 2 runs (16 to 64 atoms): 52 to 161 s each on 16 vCPUs (AMD EPYC, Intel Xeon).", "r²SCAN+rVV10 relaxation of a slab in our DFT code (48 atoms): 55 s on 16 vCPUs (AMD EPYC).", "r²SCAN+rVV10 single point of a slab in our DFT code (48 atoms): 87 s on 16 vCPUs (AMD EPYC)."]}